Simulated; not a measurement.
{"formula": "Ba2Mn2PuN6", "space_group": "R-3m", "property": "relaxed structure and formation energy", "method": {"name": "r²SCAN", "program": "dft", "known_error": "On compounds of Pa to Cm in our tests, with or without rVV10, it missed over 50 measured formation enthalpies by 0.07 to 0.08 eV per atom and 147 volumes by 2.2% on average."}, "notes": ["A learned potential took the relaxation's first steps, and DFT finished it. No distortion of lower symmetry was looked for, except any that an order of spins or orbitals brings, so the crystal may be unstable against one.", "The values with spin–orbit coupling rest on a further run, with no atom moved and the spins started along c. All the others leave it out. With Pa to Cm we haven't tested the coupling's effect on the formation energy against measurement, and it can differ much between functionals and between programs.", "The hull is built from a list of measured and predicted phases of these elements, in the same method. Most of those were relaxed by a learned potential and then loosely by DFT, which in a few left the potential's cell as it was.", "In our tests the cohesive energies of 22 transition metals missed by 0.4 eV per atom on average, and a compound carries its elements' errors in proportion.", "In our tests the cohesive energies of Th to Cm missed by up to 1 eV per atom.", "The density takes Pu's mass number as 244.", "Our list of phases has no other structure of this formula, so none was compared.", "A partly filled 5f shell has several states in r²SCAN, and a calculation can end in one that is up to 0.1 eV per atom above the lowest, with another gap and another ranking of the magnetic orders. In our tests, r²SCAN's volumes for metals with moments on plutonium ran from 6% too small to 10% too large.", "The moments on plutonium are the spins alone, without the orbital moment, which opposes the spin and is usually as large or larger. The real moments on plutonium, and their order, may be quite different, and in many such metals they vanish.", "Plutonium has no stable isotope, so this crystal is radioactive.", "r²SCAN can give a metal moments that are too large, or that the real one lacks, and can choose the wrong order."], "caution": "Some of these results are doubtful; see the notes after them.", "structure": {"cell": {"a": 5.97, "c": 17.136}, "sites": [["Ba", "6c", 0, 0, 0.2298], ["Mn", "6c", 0, 0, 0.431], ["Pu", "3a", 0, 0, 0], ["N", "18h", 0.1597, 0.8403, 0.5894]], "relaxed_in": "r²SCAN", "before_relaxation": {"source": "a calculated one from the Alexandria database", "space_group": "R-3m", "cell": {"a": 6.007, "c": 17.327}, "sites": [["Ba", "6c", 0, 0, 0.2304], ["Mn", "6c", 0, 0, 0.4298], ["Pu", "3a", 0, 0, 0], ["N", "18h", 0.1602, 0.8398, 0.5908]]}}, "values": {"formation_energy_eV_per_atom": -0.853, "energy_above_hull_meV_per_atom": 67, "cohesive_energy_eV_per_atom": 4.72, "band_gap_eV": 0.0, "states_at_fermi_level_per_eV_per_atom": 0.12, "unenhanced_sommerfeld_coefficient_mJ_per_K2_per_mol_of_atoms": 0.28, "density_g_per_cm3": 6.71, "volume_Å3_per_atom": 16.03, "magnetic_order": "antiferromagnetic", "kind_of_order_is_decided_in_this_method": true, "net_moment_μB_per_formula_unit": 0.0, "formation_energy_with_spin_orbit_eV_per_atom": -0.874, "band_gap_with_spin_orbit_eV": 0.0, "states_at_fermi_level_with_spin_orbit_per_eV_per_atom": 0.17, "dimensions_of_bonding": 3, "is_polar": false, "nearest_neighbours_Å": {"Mn–N": 1.69, "Pu–N": 2.23, "Ba–N": 3.02}, "neighbours": {"Ba": "12 N (6 at 3.02, 3 at 3.17 and 3 at 3.51 Å) and 4 Mn at 3.45 Å [BaN₁₂ cuboctahedron]", "Mn": "3 N at 1.69 Å and 1 Mn at 2.36 Å [MnN₃, with angles of 116°]", "Pu": "6 N at 2.23 Å [PuN₆ octahedron]", "N": "1 Mn at 1.69 Å, 1 Pu at 2.23 Å and 4 Ba (2 at 3.02, 1 at 3.17 and 1 at 3.51 Å)"}, "shortest_distances_of_other_pairs_Å": {"Mn–Pu": 3.83, "Ba–Pu": 3.88}, "lowest_mixture_of_other_formulas": [{"formula": "BaMnN2", "space_group": "Cmce", "share_of_atoms": 0.485, "formation_energy_eV_per_atom": -0.817, "structure_is_from": "the Materials Project"}, {"formula": "Mn2Pu3N6", "space_group": "I4/mmm", "share_of_atoms": 0.333, "formation_energy_eV_per_atom": -1.201, "structure_is_from": "Alexandria"}, {"formula": "BaN2", "space_group": "C2/c", "share_of_atoms": 0.182, "formation_energy_eV_per_atom": -0.68, "structure_is_from": "the Materials Project"}], "energy_above_that_mixture_meV_per_atom": 67}, "notes_on_the_results": {"notes": ["The states at the Fermi level are averaged over about 0.1 eV. Its bands overlap so little that this average may be what gives it most of them, so they and the Sommerfeld coefficient are only rough.", "Through its 12 N, Ba shares faces with 6 Ba, 1 Mn and 4 Pu, edges with 3 Mn, and corners with 12 Ba and 3 Mn. Through its 3 N, Mn shares a face with 1 Ba, edges with 3 Ba, and corners with 3 Ba and 3 Pu. Through its 6 N, Pu shares faces with 8 Ba, and corners with 6 Mn.", "The formation energy is relative to bcc Ba, antiferromagnetic δ-Mn (lower in r²SCAN than its usual form), distorted δ-Pu (not its usual form, antiferromagnetic in r²SCAN, unlike the real metal) and N₂ molecules.", "The Mn ions lie on a symmetry axis and, by a rough count from the net moment, may have their d level partly filled, and no run started from a Jahn–Teller distortion that alternates from ion to ion. So r²SCAN could have missed a gap that needs such a distortion, or an order of the orbitals or charges.", "Any gap is under 0.05 eV, as the valence and conduction bands touch or nearly do. DFT can miss strong correlation in the 5f bands of plutonium, so the real states at the Fermi level may be quite different.", "With spin–orbit coupling any gap is at most 0.01 eV.", "Its bands, in r²SCAN, touch or overlap only slightly, and that functional can close a real gap."]}, "run_times": {"relaxation_and_ground_state": ["The learned potential PET-OMat, first guess at the structure, which DFT may not use (11 atoms): 9 s on 4 vCPUs (Intel Xeon).", "r²SCAN single point, 7 runs (11 atoms, spin-polarised): from 32 s to 72 s (both of those: 245 k-points, light settings) on 4 vCPUs (Intel Xeon), summing to 5.9 min.", "r²SCAN single point, 14 runs (spin-polarised): from 9 s (11 atoms, 400 k-points, light settings) to 6.0 min (22 atoms, 160 k-points, light settings) on 16 vCPUs, summing to 16 min.", "r²SCAN relaxation, 3 runs (spin-polarised): from 57 s (11 atoms, 245 k-points, 7 steps) to 3.2 min (22 atoms, 196 k-points, 7 steps) on 16 vCPUs (Intel Xeon), summing to 6.8 min.", "r²SCAN single point with band energies, 2 runs (22 atoms, 338 k-points, spin-polarised): 34 s (bands at 28 k-points) and 40 s (bands at 94 k-points) on 16 vCPUs (AMD EPYC).", "r²SCAN single point with density of states (22 atoms, 50 k-points, 400-point k-mesh for the density of states, spin-polarised): 29 s on 16 vCPUs (Intel Xeon).", "r²SCAN+SOC single point with density of states (22 atoms, 50 k-points, 400-point k-mesh for the density of states): 2.0 min on 16 vCPUs (AMD EPYC).", "r²SCAN+SOC single point with band energies (22 atoms, 50 k-points, bands at 10 k-points): 2.7 min on 16 vCPUs (Intel Xeon).", "Together these used 8.1 vCPU-hours."]}}